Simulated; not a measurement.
{"formula": "BaRh2O6", "space_group": "P-31m", "property": "Bader charges", "method": {"name": "r²SCAN, with Bader's analysis of the density", "program": "our DFT code", "known_error": "In our tests on over 100 crystals, our DFT code's and VASP's mean charges of an element differed by 0.01 e in the median, and by about 0.3 e at most, in perchlorates, where our DFT code's match a calculation with all the electrons."}, "notes": ["A Bader charge is not an oxidation state: in a salt it's usually smaller, and in an alloy it also counts how the atoms share the space.", "Our own script averages the atoms' charges, and gives any maximum of the density on a bond between two like atoms of a non-metal or metalloid to those atoms.", "Electrons between the atoms, as in an electride, count as an atom's unless the density has a maximum there.", "The remaining notes are on the crystal's structure and ground state.", "Without a U, r²SCAN can turn an insulating oxide or halide with moments into a metal.", "r²SCAN can give a metal moments that are too large, or that the real one lacks, and can choose the wrong order."], "caution": "The crystal's structure or ground state is in some doubt; see the notes after the results.", "values": {"mean_charges_e": {"Ba": 1.72, "Rh": 1.82, "O": -0.89}, "mean_basin_volumes_Å3": {"Ba": 25.4, "Rh": 10.4, "O": 14.4}}, "structure": {"cell": {"a": 5.231, "c": 5.592}, "sites": [["Ba", "1a", 0, 0, 0], ["Rh", "2d", "1/3", "2/3", 0.5], ["O", "6k", 0.3961, 0, 0.3056]], "relaxed_in": "r²SCAN", "starting_structure": "a calculated one from the Alexandria database"}, "ground_state": {"method": "r²SCAN", "program": "our DFT code", "energy_above_hull_meV_per_atom": 38, "magnetic_order": "antiferromagnetic"}, "notes_on_the_results": {"notes": ["The remaining notes are on the crystal's structure and ground state.", "Against the structure on which the magnetic orders were first compared, the lowest one's relaxation shifts atoms by up to 0.07 Å.", "The ground state leaves out spin–orbit coupling, which is strong on Rh, and can change or remove the moments, and with them the order and any gap."]}, "run_times": {"this_property": ["Our DFT code, r²SCAN single point with Bader charges (18 atoms, 500 k-points, spin-polarised): 18 s on 16 vCPUs (AMD EPYC)."]}}